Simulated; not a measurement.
{"formula": "CoTiF6", "space_group": "R-3", "property": "effective masses", "method": {"name": "r²SCAN+U without spin–orbit coupling or phonons, as the bare bands' conductivity masses, averaged over each edge's carriers at 300 K", "program": "The DFT code and BoltzTraP2 26.3.1"}, "notes": ["A carrier's mass is the harmonic mean over directions.", "The distance to the next band is the least at one k-point, among the states within 0.1 eV of the edge.", "The masses are averaged over magnetic domains.", "The moments are held in their order, which a real crystal may have lost at 300 K. Another order, even of nearly the same energy, can halve or double a heavy mass.", "Values are capped at 50 mₑ. A heavier mass is only rough, and the interpolation's noise can make it far too light.", "These masses can depend strongly on the U, and with the same U two codes differed by a quarter in one of our tests. Real carriers in such a crystal may hop as small polarons, which are left out.", "The remaining notes are on the crystal's structure and ground state.", "In our tests on five chlorides and bromides, the gap in r²SCAN with a U was up to 1.5 eV too narrow. We have tested no fluoride, whose gap may be several eV too narrow.", "r²SCAN+U can choose the wrong magnetic order, or give one to a crystal that really has none."], "caution": "Some of these results are doubtful; see the notes after them.", "values": {"electron_mass_mₑ": 42, "electron_masses_by_direction_mₑ": {"in the ab plane": 38, "along c": "over 50"}, "electron_density_of_states_mass_mₑ": 34, "effective_density_of_conduction_states_at_300_K_per_cm3": 4.9e+21, "distance_to_the_next_conduction_band_of_its_spin_eV": 0.0, "hole_mass_mₑ": 37, "hole_masses_by_direction_mₑ": {"in the ab plane": 46, "along c": 27}, "hole_density_of_states_mass_mₑ": 28, "effective_density_of_valence_states_at_300_K_per_cm3": 3.6e+21, "distance_to_the_next_valence_band_of_its_spin_eV": 0.0}, "structure": {"cell": {"a": 5.193, "c": 13.442}, "sites": [["Co", "3a", 0, 0, 0], ["Ti", "3b", 0, 0, 0.5], ["F", "18f", 0.0161, 0.4011, 0.2472]], "relaxed_in": "r²SCAN+U (U = 2.3 eV on Co and 1.4 eV on Ti)", "starting_structure": "a calculated one, made by putting other elements into a structure from the Materials Project or the Crystallography Open Database and relaxing it with the learned potential PET-OMat"}, "ground_state": {"method": "r²SCAN+U", "program": "dft", "energy_above_hull_meV_per_atom": 0, "magnetic_order": "antiferromagnetic"}, "notes_on_the_results": {"notes": ["Electrons: 37.7 mₑ in the ab plane and 55 along c, with a harmonic mean of 42.1. Their density-of-states mass, with all bands and valleys, is 33.7 mₑ. At the edge's own wavevector, the next band of its spin lies 0.04 eV higher. Among the states within 0.1 eV of the edge, that vertical distance falls to zero.", "The magnetic cell is twice as large as the crystal's primitive cell. That folds the bands, so the next band can be the same one, brought from another wavevector."], "on_the_method": {"known_error": "We have no test on magnets or on bands as narrow as its electrons' and holes', whose masses depend strongly on the functional and the U, and whose real carriers often hop as small polarons."}}, "run_times": {"this_property": ["r²SCAN+U single point with band energies, 5 runs (16 atoms, 256 k-points, spin-polarised): from 27 s (bands at 1 k-point) to 74 s (bands at 132 k-points) on 16 vCPUs, summing to 3.5 min.", "BoltzTraP2, band interpolation and Boltzmann transport (16 atoms, 16 bands, 251 irreducible k-points): 7 s on 4 vCPUs (AMD EPYC).", "Together these used 56 vCPU-minutes."]}}